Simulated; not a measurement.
{"formula": "C14H12CoN4O2", "space_group": "C2/c", "property": "relaxed structure and formation energy", "method": {"name": "r²SCAN+rVV10", "program": "dft", "known_error": "On molecular and organic crystals with hydrogen in our tests, none with a Hubbard U, it put 14 formation energies 0.1 eV per atom below their measured enthalpies, and made volumes 5% too small, on average. Its competing phases and elements may have used one too. Put on one zero, their energies agreed within 0.13 meV per atom in nine of ten, but about one magnetic run in fifty ended in another state."}, "notes": ["The hull is built from a list of measured and predicted phases of these elements, in the same method. Most of those were relaxed by a learned potential and then loosely by DFT, which in a few left the potential's cell as it was.", "In our tests the cohesive energies of 22 transition metals missed by 0.4 eV per atom on average, and a compound carries its elements' errors in proportion.", "The formation energy leaves out zero-point energy, which matters with so much hydrogen.", "An organic compound can lie far above the hull and still keep, since its bonds change only over high barriers.", "The groups are judged by their atoms' distances, and leave out bonds to metals.", "A label such as C1 counts that element's sites, in the structure's order.", "The formation energy is relative to ferromagnetic fcc Co (lower in r²SCAN+rVV10 than its usual form), graphite, O₂ molecules, N₂ molecules and H₂ molecules.", "Our list of phases has no other structure of this formula, so none was compared.", "Without a U, the gap in r²SCAN+rVV10 of a compound with moments on an open d shell can be several times too narrow.", "r²SCAN+rVV10 can choose the wrong magnetic order, or give one to a crystal that really has none."], "caution": "Some of these results are doubtful; see the notes after them.", "values": {"formation_energy_eV_per_atom": -0.14, "energy_above_hull_meV_per_atom": 192, "cohesive_energy_eV_per_atom": 5.17, "band_gap_eV": 1.86, "gap_is_direct": false, "least_direct_gap_eV": 1.88, "density_g_per_cm3": 1.62, "volume_Å3_per_atom": 10.13, "magnetic_order": "ferromagnetic", "kind_of_order_is_decided_in_this_method": false, "net_moment_μB_per_formula_unit": 3.0, "covalent_groups_of_non_metals_per_formula_unit": {"C12H12N2": 1, "CNO": 2}, "dimensions_of_bonding": 1, "is_polar": false, "nearest_neighbours_Å": {"C–H": 1.08, "C–N": 1.19, "C–O": 1.2, "C–C": 1.38, "Co–N": 1.91}, "neighbours": {"Co": "4 N (2 at 1.91 and 2 at 2.02 Å) [CoN₄ tetrahedron, angles 102 to 130°]", "C1 and C4": "1 H at 1.08 Å, 1 N at 1.34 Å and 1 C at 1.38 Å (N–C–C 122 to 123°)", "C2 and C6": "1 H at 1.08 Å and 2 C at 1.38 to 1.40 Å (C–C–C 120°)", "C3": "1 N at 1.19 Å and 1 O at 1.20 Å (N–C–O 179°)", "C5": "3 C (1 at 1.39, 1 at 1.40 and 1 at 1.49 Å)", "C7": "2 H at 1.09 Å (109° apart) and 2 C at 1.49 and 1.54 Å (C–C–C 111°)", "O": "1 C at 1.20 Å", "N1": "2 C at 1.34 Å (118° apart) and 1 Co at 2.02 Å", "N2": "1 C at 1.19 Å and 1 Co at 1.91 Å (C–N–Co 169°)", "H1, H2, H3, H4, H5 and H6": "1 C at 1.08 to 1.09 Å"}, "lowest_mixture_of_other_formulas": [{"formula": "C", "share_of_atoms": 0.394}, {"formula": "NH4CH2O2N", "space_group": "Ibam", "share_of_atoms": 0.333, "formation_energy_eV_per_atom": -0.731, "structure_is_from": "the Materials Project"}, {"formula": "NH3", "space_group": "P2_13", "share_of_atoms": 0.242, "formation_energy_eV_per_atom": -0.365, "structure_is_from": "the Materials Project"}, {"formula": "Co", "share_of_atoms": 0.03}], "energy_above_that_mixture_meV_per_atom": 192}, "structure": {"cell": {"a": 16.674, "b": 4.362, "c": 18.502, "beta": 96.24}, "sites": [["Co", "4e", 0, 0.0458, 0.25], ["C", "8f", 0.0451, 0.3497, 0.3896], ["C", "8f", 0.0894, 0.4729, 0.9414], ["C", "8f", 0.1134, 0.2887, 0.6554], ["C", "8f", 0.1442, 0.3861, 0.3124], ["C", "8f", 0.1638, 0.355, 0.9274], ["C", "8f", 0.1915, 0.433, 0.8613], ["C", "8f", 0.2134, 0.1603, 0.9818], ["O", "8f", 0.152, 0.4407, 0.6178], ["N", "8f", 0.0713, 0.2824, 0.3253], ["N", "8f", 0.0757, 0.1385, 0.6931], ["H", "8f", -0.0134, 0.2567, 0.3981], ["H", "8f", 0.0666, 0.4263, 0.9929], ["H", "8f", 0.1639, 0.3197, 0.2607], ["H", "8f", 0.1766, 0.0807, 0.0235], ["H", "8f", 0.2354, -0.0393, 0.9544], ["H", "8f", 0.2495, 0.3504, 0.8481]], "relaxed_in": "r²SCAN+rVV10", "before_relaxation": {"source": "a measured one from the Crystallography Open Database", "space_group": "C2/c", "cell": {"a": 16.394, "b": 4.859, "c": 18.591, "beta": 98.34}, "sites": [["Co", "4e", 0, 0.0493, 0.25], ["C", "8f", 0.0491, 0.3449, 0.3892], ["C", "8f", 0.0935, 0.4846, 0.9384], ["C", "8f", 0.1104, 0.2621, 0.6588], ["C", "8f", 0.1434, 0.3902, 0.3124], ["C", "8f", 0.1647, 0.3641, 0.9245], ["C", "8f", 0.1899, 0.4348, 0.8589], ["C", "8f", 0.214, 0.1742, 0.9778], ["O", "8f", 0.1481, 0.4071, 0.6238], ["N", "8f", 0.0727, 0.2811, 0.3251], ["N", "8f", 0.0748, 0.1276, 0.6933], ["H", "8f", 0.0004, 0.2694, 0.4006], ["H", "8f", 0.0748, 0.4495, 0.9824], ["H", "8f", 0.1624, 0.3444, 0.2691], ["H", "8f", 0.1786, 0.0978, 0.0103], ["H", "8f", 0.2351, 0.0231, 0.9518], ["H", "8f", 0.2386, 0.3626, 0.8466]]}}, "measured": ["Measured at an unlisted temperature: a = 16.394 Å, b = 4.859 Å, c = 18.591 Å and β = 98.34° (Crystal Growth & Design, 2011; COD 4500426). The relaxed volume is 8.7% smaller. In the measured cell, the relaxed fractional coordinates put every atom but H within 0.22 Å of its measured place, and every H within 0.31 Å. A measured place of H is often rough, above all where it was found with X-rays, which hardly see H and put it too near the atom that it is bonded to. One C atom's nearest N in the measured crystal lies at 1.13 Å, and in the relaxed one those two lie 1.19 Å apart. Either the calculation or the measurement may be at fault, since published coordinates are often much less sure than the cell."], "notes_on_the_results": {"notes": ["DFT reaches this structure both by itself and after a learned potential has taken the relaxation's first steps. No distortion of lower symmetry was looked for, except any that an order of spins or orbitals brings, so the crystal may be unstable against one.", "Another state ties with parallel spins, which are shown by convention.", "The lowest orders that were compared lie within 1 meV per magnetic atom of each other, so in this method the crystal would order only below about 10 K, if at all, unless other pairs of spins couple more strongly.", "Its volume ends 9% smaller and its cell's b ends 10% shorter than in the measured structure from which it began. The calculation leaves out thermal and zero-point expansion.", "The strongest bonds, judged by their lengths, form chains, and the shortest contact between those is H–H at 2.35 Å. Between atoms other than H it is C–C at 3.11 Å.", "The magnetic order is undecided, since the lowest states are too close to rank with confidence.", "The gap depends on the order: in r²SCAN+rVV10 and on the same k-points, another state, with opposed spins and no net moment, has a gap that is 0.13 eV wider.", "The band gap is indirect, from Γ to the zone-boundary point k = (1, 0, 0). Both edges of the gap belong to the minority spin. The least direct gap within one spin lies at the zone-boundary point k = (1, 0, 0). Here k is in the reciprocal axes of the conventional cell."]}, "run_times": {"relaxation_and_ground_state": ["The learned potential PET-OMat, first guess at the structure, which DFT may not use (66 atoms): 20 s on 4 vCPUs (Intel Xeon).", "r²SCAN+rVV10 single point, 20 runs: from 8 s (66 atoms, 15 k-points, light settings) to 62 s (132 atoms, 24 k-points, spin-polarised, light settings) on 16 vCPUs (AMD EPYC), summing to 8.6 min.", "r²SCAN+rVV10 relaxation, 9 runs (spin-polarised): from 21 s (66 atoms, 15 k-points, 2 steps) to 3.0 min (132 atoms, 12 k-points, 15 steps) on 16 vCPUs, summing to 12 min.", "r²SCAN+rVV10 single point with band energies, 2 runs (66 atoms, 80 k-points, spin-polarised): 70 s (bands at 51 k-points) and 99 s (bands at 21 k-points) on 16 vCPUs (AMD EPYC).", "Together these used 6.3 vCPU-hours."]}}